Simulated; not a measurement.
{"material": "VP₄ on Si(001)", "family": "metallic compounds on silicon and germanium", "design": {"semiconductor": "Si", "face": "(001)", "contact": "VP4"}, "name": "VP₄ on Si(001)", "semiconductor": "Si", "semiconductor_face": "(001)", "contact": "VP4", "contact_structure": "relaxed from COD 1536132", "contact_space_group": "C2/c", "spin": "none, so any magnetic order is left out", "terminating_element": null, "segregated_element": null, "method": "Periodic cells of alternating semiconductor and contact, each with two interfaces and its own orientation of the contact, which takes the strain. The learned potential PET-MAD chose each cell's endings and arrangement. Our DFT code then relaxed all but the semiconductor's middle in r²SCAN (PAW, 480 eV). A barrier joins r²SCAN's Fermi level to the bulk's HSE06 band edges through the electrostatic potential in that middle, with spin–orbit coupling in the valence edge. It and the interface energy are means of the cell's two interfaces. The interface energy is against the bulk semiconductor and the strained contact, whose strain energy is the learned potential's, at the chemical potentials given, which are in the middle of any range that is left free, and against the pure element for any added atoms. That with no reservoir has each cell at the potentials that favour it least, of those that the two crystals allow. A relaxation has settled once its forces are under 0.12 eV/Å and the next step promises under 0.03 eV, or once they are under 0.35 eV/Å and two steps have gained under 0.03 eV.", "check_against_measurements": {"summary": "This method failed its comparison with measurements on such contacts. Against published barriers of 12 compound contacts on Si and Ge, half of them sputtered nitrides and most with one reading, it was 0.30 eV off (root mean square). The difference between two contacts was 0.36 eV off, which is worse than the 0.26 eV of predicting none, and had the right sign in only 7 of 18 pairs that differ by 0.2 eV or more. Three of the nitrides, including the worst miss, had an amorphous layer at the interface, which the calculation lacks, but it fails without them too. SiGe and interface energies are unchecked. So these values are this method's, and aren't known to be a real contact's.", "properties": {}}, "notes": ["every interface is clean and at 0 K; the search lets the outer 3 to 4 Å of each crystal mix, which for a reactive metal can take up most or all of the contact, as that may be only 11 Å thick", "the search is short and can miss the lowest arrangement, and the barriers have no image lowering or band bending", "the k-mesh is shifted to leave out the zone's centre, so states at a band's very edge aren't sampled; a negative barrier means that the Fermi level lies in the band, and its size is rough", "VASP supplied the band edges' small steps from the k-mesh to the true extrema, and the spin–orbit shift"], "electron_barrier_eV": 0.49, "hole_barrier_eV": 0.63, "hse06_band_gap_eV": 1.12, "interface_energy_J_per_m2": 1.08, "interface_energy_with_no_reservoir_J_per_m2": 1.17, "values_are": "means over the cells", "cells_without_a_result": 0, "barrier_standard_error_eV": 0.13, "barrier_standard_error_is": "from these cells' scatter", "chemical_potentials_against_the_elements_eV": {"Si": 0.0, "V": -1.02, "P": -0.25}, "cells": [{"contact_face": "(001)", "contact_strains_percent": [3.7, -0.8], "area_angstrom2": 59.2, "formula": "P49Si64V12", "electron_barrier_eV": 0.73, "hole_barrier_eV": 0.39, "interface_energy_J_per_m2": 0.96, "k_mesh": [6, 4, 1], "largest_force_eV_per_angstrom": 0.078, "relaxation_settled": true, "thickest_mixed_layer_angstrom": 0.4, "contact_atoms": 61, "contact_atoms_over_3.6_angstrom_from_the_semiconductors": 41, "structure_from_the_learned_potential": {"lattice_angstrom": [[3.846, 3.846, 0.0], [-7.693, 7.693, 0.0], [0.455, -3.68, 38.632]], "species": ["V", "V", "P", "P", "P", "P", "P", "P", "P", "P", "V", "V", "P", "P", "P", "P", "Si", "Si", "P", "Si", "Si", "Si", "Si", "Si", "Si", "Si", "Si", "Si", "Si", "Si", "Si", "Si", "Si", "Si", "Si", "Si", "Si", "Si", "Si", "Si", "Si", "Si", "Si", "Si", "Si", "Si", "Si", "Si", "Si", "Si", "Si", "Si", "Si", "Si", "Si", "Si", "Si", "Si", "Si", "Si", "Si", "Si", "Si", "Si", "Si", "Si", "Si", "Si", "Si", "Si", "Si", "Si", "Si", "Si", "Si", "Si", "Si", "Si", "Si", "Si", "Si", "P", "P", "P", "P", "V", "V", "P", "P", "P", "P", "P", "P", "P", "P", "V", "V", "P", "P", "P", "P", "P", "P", "P", "P", "V", "V", "P", "P", "P", "P", "P", "P", "P", "P", "V", "V", "P", "P", "P", "P", "P", "P", "P", "P"], "cartesian_positions_angstrom": [[-3.907, 10.007, -15.431], [-1.973, 4.228, -15.301], [1.438, 2.312, -15.118], [1.954, 5.707, -15.023], [-3.793, 7.61, -15.008], [-0.468, 8.093, -14.954], [-3.27, 10.214, -13.172], [2.024, 4.826, -12.966], [-1.425, 4.306, -12.894], [-3.772, 6.819, -12.907], [2.097, 2.456, -12.915], [-3.744, 4.412, -12.612], [-5.653, 7.885, -12.417], [0.092, 5.881, -12.332], [-0.222, 2.426, -12.195], [-2.272, 8.437, -12.191], [-4.602, 10.582, -10.654], [-3.68, 5.186, -10.245], [-3.296, 8.805, -10.245], [0.048, 6.527, -10.146], [-0.206, 1.402, -10.12], [-1.851, 5.812, -8.905], [1.718, 2.026, -8.907], [-5.527, 5.657, -8.868], [1.839, 5.826, -8.801], [-5.73, 7.709, -7.621], [-1.845, 3.903, -7.484], [1.799, 3.876, -7.461], [-1.894, 7.668, -7.432], [0.002, -0.007, -6.201], [-0.021, 3.853, -6.049], [0.048, 7.69, -6.119], [-3.862, 7.697, -6.14], [0.0, 1.923, -4.76], [0.0, 5.77, -4.76], [-3.846, 5.77, -4.76], [-3.846, 9.616, -4.76], [-5.77, 5.77, -3.4], [1.923, 1.923, -3.4], [-1.923, 1.923, -3.4], [-1.923, 5.77, -3.4], [-5.77, 7.693, -2.04], [1.923, 3.846, -2.04], [-1.923, 3.846, -2.04], [-1.923, 7.693, -2.04], [0.0, 7.693, -0.68], [-3.846, 7.693, -0.68], [0.0, 0.0, -0.68], [0.0, 3.846, -0.68], [-3.846, 5.77, 0.68], [-3.846, 9.616, 0.68], [0.0, 1.923, 0.68], [0.0, 5.77, 0.68], [-1.923, 1.923, 2.04], [-1.923, 5.77, 2.04], [-1.923, 9.616, 2.04], [-5.77, 9.616, 2.04], [-1.923, 3.846, 3.4], [-1.923, 7.693, 3.4], [-5.77, 7.693, 3.4], [1.923, 3.846, 3.4], [0.0, 0.0, 4.76], [0.0, 3.846, 4.76], [-3.846, 3.846, 4.76], [-3.846, 7.693, 4.76], [-0.04, 1.932, 6.168], [-0.011, 5.776, 6.114], [-3.815, 5.752, 6.177], [-3.833, 9.615, 6.045], [-5.705, 9.638, 7.412], [-1.984, 9.558, 7.451], [1.829, 5.821, 7.558], [-1.849, 5.735, 7.571], [-5.775, 7.683, 8.7], [1.896, 3.825, 8.829], [-1.93, 7.681, 8.908], [-1.883, 3.856, 9.065], [0.032, 0.646, 9.892], [-3.948, 7.109, 10.033], [-3.906, 4.555, 10.176], [0.118, 3.086, 10.246], [-1.801, 5.602, 11.856], [-3.812, 11.385, 11.994], [1.538, 6.047, 12.102], [-4.149, 7.982, 12.118], [-4.14, 5.64, 12.385], [1.505, 3.745, 12.425], [-0.322, 7.104, 12.638], [-6.099, 9.06, 12.648], [-2.63, 9.555, 12.652], [-0.85, 3.793, 12.73], [-3.637, 5.82, 14.712], [2.109, 3.906, 14.714], [-6.055, 8.215, 14.725], [-0.296, 6.289, 14.735], [-2.128, 9.678, 15.036], [-0.211, 3.903, 15.062], [-2.597, 3.958, 15.406], [-4.517, 9.742, 15.393], [-0.222, 1.558, 15.465], [-2.139, 7.333, 15.458], [0.003, 4.476, 17.409], [-5.775, 6.405, 17.388], [-5.319, 9.763, 17.463], [-3.392, 3.992, 17.476], [-1.938, 7.913, 17.804], [-0.011, 2.143, 17.808], [-3.784, 11.298, 18.128], [-1.851, 5.526, 18.132], [1.502, 5.978, 18.191], [-4.273, 7.901, 18.162], [0.607, 2.347, 20.141], [-1.32, 8.091, 20.128], [-1.795, 4.705, 20.191], [-3.733, 10.48, 20.19], [-3.662, 8.083, 20.482], [-1.721, 2.32, 20.521], [-0.256, 6.241, 20.861], [-6.045, 8.179, 20.838], [2.112, 3.835, 20.948], [-3.664, 5.745, 20.879], [-1.499, 2.896, 22.885], [-3.457, 8.674, 22.798], [-6.837, 8.207, 22.91], [-1.049, 6.267, 22.934]]}, "structure_relaxed_in_r2scan": {"lattice_angstrom": [[3.846, 3.846, 0.0], [-7.693, 7.693, 0.0], [0.445, -3.695, 38.645]], "species": ["V", "V", "P", "P", "P", "P", "P", "P", "P", "P", "V", "V", "P", "P", "P", "P", "Si", "Si", "P", "Si", "Si", "Si", "Si", "Si", "Si", "Si", "Si", "Si", "Si", "Si", "Si", "Si", "Si", "Si", "Si", "Si", "Si", "Si", "Si", "Si", "Si", "Si", "Si", "Si", "Si", "Si", "Si", "Si", "Si", "Si", "Si", "Si", "Si", "Si", "Si", "Si", "Si", "Si", "Si", "Si", "Si", "Si", "Si", "Si", "Si", "Si", "Si", "Si", "Si", "Si", "Si", "Si", "Si", "Si", "Si", "Si", "Si", "Si", "Si", "Si", "Si", "P", "P", "P", "P", "V", "V", "P", "P", "P", "P", "P", "P", "P", "P", "V", "V", "P", "P", "P", "P", "P", "P", "P", "P", "V", "V", "P", "P", "P", "P", "P", "P", "P", "P", "V", "V", "P", "P", "P", "P", "P", "P", "P", "P"], "cartesian_positions_angstrom": [[-3.884, 10.031, -15.444], [-1.961, 4.23, -15.299], [1.471, 2.34, -15.152], [1.963, 5.7, -15.014], [-3.786, 7.616, -15.012], [-0.45, 8.107, -14.96], [-3.253, 10.187, -13.179], [2.041, 4.826, -12.945], [-1.4, 4.294, -12.848], [-3.763, 6.842, -12.901], [2.125, 2.436, -12.927], [-3.735, 4.4, -12.59], [-5.657, 7.868, -12.372], [0.106, 5.863, -12.317], [-0.211, 2.398, -12.175], [-2.272, 8.43, -12.179], [-4.632, 10.614, -10.66], [-3.69, 5.167, -10.219], [-3.335, 8.813, -10.235], [0.035, 6.51, -10.124], [-0.212, 1.392, -10.087], [-1.869, 5.817, -8.897], [1.724, 2.012, -8.905], [-5.553, 5.663, -8.862], [1.834, 5.829, -8.782], [-5.736, 7.709, -7.612], [-1.846, 3.908, -7.472], [1.798, 3.868, -7.455], [-1.909, 7.675, -7.425], [-0.0, -0.006, -6.199], [-0.019, 3.853, -6.042], [0.039, 7.691, -6.12], [-3.868, 7.693, -6.132], [0.0, 1.923, -4.76], [0.0, 5.77, -4.76], [-3.846, 5.77, -4.76], [-3.846, 9.616, -4.76], [-5.77, 5.77, -3.4], [1.923, 1.923, -3.4], [-1.923, 1.923, -3.4], [-1.923, 5.77, -3.4], [-5.77, 7.693, -2.04], [1.923, 3.846, -2.04], [-1.923, 3.846, -2.04], [-1.923, 7.693, -2.04], [0.0, 7.693, -0.68], [-3.846, 7.693, -0.68], [0.0, 0.0, -0.68], [0.0, 3.846, -0.68], [-3.846, 5.77, 0.68], [-3.846, 9.616, 0.68], [0.0, 1.923, 0.68], [0.0, 5.77, 0.68], [-1.923, 1.923, 2.04], [-1.923, 5.77, 2.04], [-1.923, 9.616, 2.04], [-5.77, 9.616, 2.04], [-1.923, 3.846, 3.4], [-1.923, 7.693, 3.4], [-5.77, 7.693, 3.4], [1.923, 3.846, 3.4], [0.0, 0.0, 4.76], [0.0, 3.846, 4.76], [-3.846, 3.846, 4.76], [-3.846, 7.693, 4.76], [-0.042, 1.928, 6.174], [-0.004, 5.779, 6.104], [-3.816, 5.753, 6.176], [-3.842, 9.615, 6.043], [-5.712, 9.637, 7.415], [-1.987, 9.561, 7.432], [1.828, 5.828, 7.56], [-1.84, 5.739, 7.552], [-5.773, 7.675, 8.692], [1.882, 3.828, 8.835], [-1.915, 7.689, 8.889], [-1.867, 3.874, 9.06], [0.033, 0.637, 9.876], [-3.931, 7.135, 10.011], [-3.901, 4.596, 10.144], [0.107, 3.06, 10.25], [-1.769, 5.615, 11.761], [-3.778, 11.407, 11.99], [1.545, 6.061, 12.046], [-4.133, 7.979, 12.114], [-4.129, 5.643, 12.372], [1.532, 3.75, 12.372], [-0.325, 7.084, 12.635], [-6.073, 9.07, 12.625], [-2.621, 9.558, 12.598], [-0.871, 3.81, 12.72], [-3.638, 5.801, 14.701], [2.089, 3.887, 14.713], [-6.049, 8.22, 14.716], [-0.302, 6.29, 14.725], [-2.137, 9.682, 15.043], [-0.224, 3.886, 15.04], [-2.611, 3.945, 15.406], [-4.52, 9.735, 15.39], [-0.229, 1.56, 15.44], [-2.142, 7.33, 15.451], [0.003, 4.48, 17.389], [-5.773, 6.402, 17.387], [-5.318, 9.759, 17.465], [-3.387, 3.992, 17.474], [-1.94, 7.906, 17.804], [-0.01, 2.138, 17.794], [-3.788, 11.286, 18.129], [-1.849, 5.513, 18.127], [1.504, 5.977, 18.185], [-4.269, 7.896, 18.168], [0.601, 2.347, 20.14], [-1.321, 8.085, 20.13], [-1.798, 4.713, 20.194], [-3.737, 10.49, 20.198], [-3.665, 8.088, 20.501], [-1.72, 2.324, 20.518], [-0.258, 6.233, 20.862], [-6.053, 8.185, 20.843], [2.103, 3.833, 20.961], [-3.669, 5.739, 20.893], [-1.503, 2.886, 22.899], [-3.45, 8.672, 22.816], [-6.838, 8.208, 22.92], [-1.038, 6.267, 22.941]]}}, {"contact_face": "(20-1)", "contact_strains_percent": [-0.8, -1.2], "area_angstrom2": 59.2, "formula": "P35Si67V9", "electron_barrier_eV": 0.42, "hole_barrier_eV": 0.7, "interface_energy_J_per_m2": 1.13, "rough_electron_barriers_at_the_semiconductors_upper_and_lower_faces_from_the_field_in_its_middle_eV": [0.33, 0.5], "k_mesh": [4, 4, 1], "largest_force_eV_per_angstrom": 0.091, "relaxation_settled": true, "thickest_mixed_layer_angstrom": 0.0, "contact_atoms": 44, "contact_atoms_over_3.6_angstrom_from_the_semiconductors": 30, "structure_from_the_learned_potential": {"lattice_angstrom": [[7.693, 0.0, 0.0], [0.0, 7.693, 0.0], [-2.287, -0.008, 34.882]], "species": ["P", "P", "V", "P", "P", "P", "P", "V", "P", "P", "P", "P", "V", "P", "P", "Si", "Si", "Si", "Si", "Si", "Si", "Si", "Si", "Si", "Si", "Si", "Si", "Si", "Si", "Si", "Si", "Si", "Si", "Si", "Si", "Si", "Si", "Si", "Si", "Si", "Si", "Si", "Si", "Si", "Si", "Si", "Si", "Si", "Si", "Si", "Si", "Si", "Si", "Si", "Si", "Si", "Si", "Si", "Si", "Si", "Si", "Si", "Si", "Si", "Si", "Si", "Si", "Si", "Si", "Si", "Si", "Si", "Si", "Si", "Si", "Si", "Si", "Si", "Si", "Si", "Si", "Si", "P", "V", "P", "P", "P", "P", "V", "P", "P", "P", "P", "V", "P", "P", "P", "P", "V", "P", "P", "P", "P", "V", "P", "P", "P", "P", "V", "P", "P"], "cartesian_positions_angstrom": [[3.509, 1.75, -14.762], [1.022, 7.033, -14.69], [4.929, 7.521, -14.398], [4.54, 3.668, -14.134], [6.784, 6.044, -14.098], [0.284, 2.173, -13.703], [2.704, 4.671, -13.341], [2.095, 0.775, -13.191], [6.198, 1.116, -12.862], [3.546, 6.616, -12.598], [7.318, 4.908, -12.272], [5.211, 3.027, -12.131], [1.256, 3.356, -12.053], [3.244, 2.174, -11.671], [0.257, 0.453, -11.492], [7.633, 6.104, -10.4], [3.822, 6.515, -10.269], [0.172, 2.204, -10.075], [3.86, 1.18, -9.803], [1.899, 5.812, -9.03], [5.742, 5.879, -8.99], [5.86, 1.942, -8.827], [1.947, 1.808, -8.623], [5.751, 3.926, -7.575], [1.962, 3.89, -7.545], [5.81, 7.704, -7.466], [1.872, 7.565, -7.385], [3.86, 3.879, -6.147], [3.856, -0.019, -6.117], [0.002, 3.874, -6.18], [-0.022, -0.028, -6.06], [3.846, 5.77, -4.76], [3.846, 1.923, -4.76], [0.0, 5.77, -4.76], [0.0, 1.923, -4.76], [5.77, 1.923, -3.4], [5.77, 5.77, -3.4], [1.923, 1.923, -3.4], [1.923, 5.77, -3.4], [5.77, 3.846, -2.04], [5.77, 7.693, -2.04], [1.923, 3.846, -2.04], [1.923, 7.693, -2.04], [0.0, 0.0, -0.68], [0.0, 3.846, -0.68], [3.846, 0.0, -0.68], [3.846, 3.846, -0.68], [0.0, 1.923, 0.68], [0.0, 5.77, 0.68], [3.846, 1.923, 0.68], [3.846, 5.77, 0.68], [1.923, 5.77, 2.04], [1.923, 1.923, 2.04], [5.77, 5.77, 2.04], [5.77, 1.923, 2.04], [1.923, 7.693, 3.4], [1.923, 3.846, 3.4], [5.77, 7.693, 3.4], [5.77, 3.846, 3.4], [3.846, 3.846, 4.76], [3.846, 0.0, 4.76], [0.0, 3.846, 4.76], [0.0, 0.0, 4.76], [3.879, 5.77, 6.098], [3.847, 1.929, 6.128], [7.656, 5.765, 6.118], [7.691, 1.92, 6.147], [1.936, 5.765, 7.374], [1.938, 1.906, 7.508], [5.753, 1.932, 7.518], [5.749, 5.764, 7.541], [1.959, 3.916, 8.773], [1.915, 7.597, 8.799], [5.696, 0.019, 8.897], [5.77, 3.832, 8.933], [7.68, 0.008, 10.14], [0.095, 3.962, 10.197], [3.761, 7.559, 10.277], [3.796, 3.839, 10.281], [0.658, 1.963, 11.253], [3.06, 1.846, 11.414], [7.563, 5.899, 11.624], [3.952, 5.659, 11.652], [5.784, 4.47, 12.66], [5.726, 0.623, 12.978], [7.056, 2.438, 13.039], [1.215, 6.442, 13.437], [3.721, 1.466, 13.545], [3.188, 5.223, 13.918], [7.001, 5.628, 14.214], [4.546, 3.399, 14.313], [0.719, 2.053, 14.855], [6.108, 7.511, 14.979], [2.252, 0.223, 15.105], [1.725, 4.009, 15.384], [4.16, 6.541, 15.498], [5.294, 2.544, 16.224], [7.632, 4.994, 16.241], [7.186, 1.106, 16.585], [3.339, 1.55, 16.752], [0.949, 6.917, 16.823], [4.848, 5.784, 17.479], [2.397, 3.424, 17.462], [6.31, 3.889, 17.82], [5.83, 7.668, 18.142], [0.52, 2.441, 18.155], [1.635, 6.224, 18.811], [3.93, 0.909, 18.809], [3.509, 4.773, 19.083], [7.439, 5.218, 19.462], [4.889, 2.869, 19.31]]}, "structure_relaxed_in_r2scan": {"lattice_angstrom": [[7.693, 0.0, 0.0], [0.0, 7.693, 0.0], [-2.273, 0.016, 34.967]], "species": ["P", "P", "V", "P", "P", "P", "P", "V", "P", "P", "P", "P", "V", "P", "P", "Si", "Si", "Si", "Si", "Si", "Si", "Si", "Si", "Si", "Si", "Si", "Si", "Si", "Si", "Si", "Si", "Si", "Si", "Si", "Si", "Si", "Si", "Si", "Si", "Si", "Si", "Si", "Si", "Si", "Si", "Si", "Si", "Si", "Si", "Si", "Si", "Si", "Si", "Si", "Si", "Si", "Si", "Si", "Si", "Si", "Si", "Si", "Si", "Si", "Si", "Si", "Si", "Si", "Si", "Si", "Si", "Si", "Si", "Si", "Si", "Si", "Si", "Si", "Si", "Si", "Si", "Si", "P", "V", "P", "P", "P", "P", "V", "P", "P", "P", "P", "V", "P", "P", "P", "P", "V", "P", "P", "P", "P", "V", "P", "P", "P", "P", "V", "P", "P"], "cartesian_positions_angstrom": [[3.514, 1.708, -14.817], [0.987, 6.996, -14.727], [4.922, 7.497, -14.431], [4.539, 3.631, -14.186], [6.761, 6.006, -14.11], [0.265, 2.135, -13.77], [2.709, 4.637, -13.378], [2.084, 0.751, -13.249], [6.182, 1.113, -12.899], [3.523, 6.605, -12.614], [7.393, 4.911, -12.286], [5.183, 3.01, -12.151], [1.246, 3.279, -12.125], [3.239, 2.123, -11.726], [0.229, 0.458, -11.515], [7.633, 6.132, -10.398], [3.813, 6.519, -10.267], [0.163, 2.206, -10.081], [3.847, 1.19, -9.824], [1.895, 5.833, -9.014], [5.733, 5.869, -8.995], [5.85, 1.936, -8.835], [1.941, 1.818, -8.629], [5.747, 3.919, -7.575], [1.959, 3.902, -7.55], [5.816, 7.699, -7.477], [1.871, 7.58, -7.378], [3.857, 3.881, -6.147], [3.863, -0.018, -6.122], [0.0, 3.875, -6.186], [-0.026, -0.026, -6.057], [3.846, 5.77, -4.76], [3.846, 1.923, -4.76], [0.0, 5.77, -4.76], [0.0, 1.923, -4.76], [5.77, 1.923, -3.4], [5.77, 5.77, -3.4], [1.923, 1.923, -3.4], [1.923, 5.77, -3.4], [5.77, 3.846, -2.04], [5.77, 7.693, -2.04], [1.923, 3.846, -2.04], [1.923, 7.693, -2.04], [0.0, 0.0, -0.68], [0.0, 3.846, -0.68], [3.846, 0.0, -0.68], [3.846, 3.846, -0.68], [0.0, 1.923, 0.68], [0.0, 5.77, 0.68], [3.846, 1.923, 0.68], [3.846, 5.77, 0.68], [1.923, 5.77, 2.04], [1.923, 1.923, 2.04], [5.77, 5.77, 2.04], [5.77, 1.923, 2.04], [1.923, 7.693, 3.4], [1.923, 3.846, 3.4], [5.77, 7.693, 3.4], [5.77, 3.846, 3.4], [3.846, 3.846, 4.76], [3.846, 0.0, 4.76], [0.0, 3.846, 4.76], [0.0, 0.0, 4.76], [3.889, 5.772, 6.1], [3.844, 1.928, 6.127], [7.654, 5.765, 6.123], [7.698, 1.92, 6.148], [1.941, 5.773, 7.372], [1.942, 1.908, 7.52], [5.753, 1.934, 7.506], [5.752, 5.774, 7.554], [1.965, 3.924, 8.771], [1.913, 7.598, 8.809], [5.705, 0.036, 8.9], [5.778, 3.828, 8.924], [7.682, 0.011, 10.162], [0.1, 3.969, 10.186], [3.764, 7.582, 10.281], [3.804, 3.852, 10.275], [0.648, 1.979, 11.282], [3.053, 1.869, 11.439], [7.534, 5.896, 11.645], [3.951, 5.681, 11.667], [5.718, 4.48, 12.717], [5.744, 0.656, 12.994], [7.035, 2.484, 13.062], [1.204, 6.385, 13.443], [3.722, 1.458, 13.576], [3.186, 5.2, 13.926], [7.013, 5.604, 14.276], [4.531, 3.396, 14.385], [0.714, 2.041, 14.883], [6.123, 7.502, 15.001], [2.259, 0.218, 15.122], [1.735, 4.0, 15.425], [4.165, 6.545, 15.501], [5.29, 2.54, 16.271], [7.645, 4.984, 16.285], [7.202, 1.079, 16.61], [3.349, 1.527, 16.784], [0.958, 6.908, 16.856], [4.855, 5.771, 17.501], [2.395, 3.404, 17.495], [6.305, 3.895, 17.865], [5.824, 7.645, 18.169], [0.516, 2.438, 18.194], [1.632, 6.215, 18.858], [3.933, 0.902, 18.849], [3.507, 4.764, 19.12], [7.43, 5.21, 19.514], [4.885, 2.86, 19.341]]}}, {"contact_face": "(010)", "contact_strains_percent": [5.2, -2.1], "area_angstrom2": 88.8, "formula": "P57Si102V12", "electron_barrier_eV": 0.31, "hole_barrier_eV": 0.81, "interface_energy_J_per_m2": 1.15, "k_mesh": [6, 2, 1], "largest_force_eV_per_angstrom": 0.101, "relaxation_settled": true, "thickest_mixed_layer_angstrom": 0.0, "contact_atoms": 69, "contact_atoms_over_3.6_angstrom_from_the_semiconductors": 47, "structure_from_the_learned_potential": {"lattice_angstrom": [[3.846, 3.846, 0.0], [-11.539, 11.539, 0.0], [2.711, -1.211, 36.378]], "species": ["V", "V", "V", "P", "P", "P", "P", "P", "P", "P", "P", "P", "P", "P", "P", "P", "P", "P", "P", "P", "P", "Si", "Si", "Si", "Si", "Si", "Si", "Si", "Si", "Si", "Si", "Si", "Si", "Si", "Si", "Si", "Si", "Si", "Si", "Si", "Si", "Si", "Si", "Si", "Si", "Si", "Si", "Si", "Si", "Si", "Si", "Si", "Si", "Si", "Si", "Si", "Si", "Si", "Si", "Si", "Si", "Si", "Si", "Si", "Si", "Si", "Si", "Si", "Si", "Si", "Si", "Si", "Si", "Si", "Si", "Si", "Si", "Si", "Si", "Si", "Si", "Si", "Si", "Si", "Si", "Si", "Si", "Si", "Si", "Si", "Si", "Si", "Si", "Si", "Si", "Si", "Si", "Si", "Si", "Si", "Si", "Si", "Si", "Si", "Si", "Si", "Si", "Si", "Si", "Si", "Si", "Si", "Si", "Si", "Si", "Si", "Si", "Si", "Si", "Si", "Si", "Si", "Si", "P", "P", "P", "P", "P", "P", "P", "P", "P", "P", "P", "P", "P", "P", "V", "P", "V", "V", "V", "V", "V", "P", "P", "P", "P", "P", "P", "P", "P", "P", "P", "P", "P", "P", "P", "P", "P", "P", "P", "P", "P", "P", "P", "P", "P", "V", "V", "V"], "cartesian_positions_angstrom": [[0.576, 4.514, -15.632], [-5.786, 5.917, -15.661], [-8.438, 10.918, -15.585], [-6.19, 9.973, -15.539], [-10.609, 11.981, -15.441], [-3.67, 4.788, -15.478], [-4.077, 10.823, -15.463], [2.702, 3.386, -15.385], [-1.588, 5.662, -15.417], [-2.781, 8.479, -13.866], [1.517, 5.788, -13.826], [-0.448, 3.198, -13.773], [-4.746, 7.492, -13.778], [-7.547, 12.251, -13.672], [-9.428, 9.629, -13.639], [0.221, 7.476, -13.512], [-6.091, 9.246, -13.508], [0.853, 1.408, -13.47], [-7.936, 8.052, -13.435], [-1.756, 6.6, -13.398], [-8.799, 14.067, -13.328], [-0.683, 3.805, -11.494], [-8.168, 11.655, -11.468], [-10.61, 11.679, -11.481], [-4.786, 7.513, -11.473], [-3.092, 3.86, -11.329], [-7.21, 7.578, -11.292], [0.02, 5.732, -10.276], [-7.589, 13.584, -10.243], [-3.964, 9.437, -10.246], [-7.681, 9.65, -10.228], [0.054, 1.954, -10.205], [-3.897, 5.739, -10.198], [1.995, 2.076, -8.868], [-1.92, 5.845, -8.881], [1.943, 5.675, -8.871], [-1.999, 9.467, -8.866], [-9.574, 9.622, -8.832], [-5.803, 9.656, -8.821], [-1.926, 3.841, -7.568], [-5.81, 7.646, -7.544], [-9.582, 11.609, -7.536], [-5.759, 11.558, -7.45], [-1.93, 7.66, -7.411], [1.942, 3.873, -7.401], [-7.682, 7.689, -6.115], [-7.695, 11.549, -6.122], [-3.818, 3.845, -6.126], [-3.891, 7.678, -6.129], [-11.491, 11.552, -6.119], [-0.027, 3.847, -6.13], [-7.693, 9.616, -4.76], [-7.693, 13.462, -4.76], [-3.846, 5.77, -4.76], [-3.846, 9.616, -4.76], [0.0, 1.923, -4.76], [0.0, 5.77, -4.76], [-5.77, 5.77, -3.4], [-5.77, 9.616, -3.4], [-1.923, 1.923, -3.4], [-1.923, 5.77, -3.4], [-9.616, 9.616, -3.4], [-9.616, 13.462, -3.4], [-5.77, 7.693, -2.04], [-5.77, 11.539, -2.04], [-1.923, 3.846, -2.04], [-1.923, 7.693, -2.04], [-9.616, 11.539, -2.04], [1.923, 3.846, -2.04], [-3.846, 3.846, -0.68], [-3.846, 7.693, -0.68], [-11.539, 11.539, -0.68], [0.0, 3.846, -0.68], [-7.693, 7.693, -0.68], [-7.693, 11.539, -0.68], [-3.846, 5.77, 0.68], [-3.846, 9.616, 0.68], [0.0, 1.923, 0.68], [0.0, 5.77, 0.68], [-7.693, 9.616, 0.68], [-7.693, 13.462, 0.68], [-1.923, 1.923, 2.04], [-1.923, 5.77, 2.04], [-9.616, 9.616, 2.04], [-9.616, 13.462, 2.04], [-5.77, 5.77, 2.04], [-5.77, 9.616, 2.04], [-1.923, 3.846, 3.4], [-1.923, 7.693, 3.4], [-9.616, 11.539, 3.4], [1.923, 3.846, 3.4], [-5.77, 7.693, 3.4], [-5.77, 11.539, 3.4], [-11.539, 11.539, 4.76], [0.0, 3.846, 4.76], [-7.693, 7.693, 4.76], [-7.693, 11.539, 4.76], [-3.846, 3.846, 4.76], [-3.846, 7.693, 4.76], [0.005, 1.93, 6.141], [0.061, 5.78, 6.09], [-7.709, 9.596, 6.192], [-7.778, 13.451, 6.095], [-3.803, 5.769, 6.121], [-3.858, 9.623, 6.106], [-5.771, 5.788, 7.422], [-5.916, 13.431, 7.463], [-1.814, 5.802, 7.449], [-1.906, 1.988, 7.508], [-9.645, 13.418, 7.554], [-5.72, 9.578, 7.559], [1.906, 3.886, 8.812], [-1.765, 7.746, 8.784], [-6.003, 11.52, 8.844], [-5.492, 7.606, 8.887], [-1.838, 3.936, 8.884], [-9.828, 11.44, 8.936], [-7.901, 10.841, 10.09], [-3.742, 4.544, 10.065], [-3.553, 7.04, 10.141], [0.084, 3.88, 10.246], [3.64, 3.895, 10.38], [-8.422, 8.529, 10.484], [-6.842, 6.99, 10.568], [0.214, 2.029, 11.613], [-8.936, 13.697, 11.747], [-0.546, 7.029, 11.754], [0.771, 5.291, 11.905], [-7.831, 11.704, 12.181], [-3.737, 7.964, 12.182], [-5.616, 12.269, 12.515], [-5.835, 7.403, 12.509], [-6.649, 9.193, 13.705], [-4.232, 4.256, 13.625], [-4.825, 10.43, 13.744], [2.371, 2.938, 13.773], [-10.95, 11.391, 13.88], [-2.645, 9.26, 13.86], [-2.084, 4.947, 13.863], [-8.852, 10.309, 13.955], [0.115, 3.949, 13.883], [-7.634, 7.841, 15.397], [-1.244, 6.518, 15.237], [1.402, 1.398, 15.308], [-5.5, 6.726, 15.574], [0.949, 5.411, 15.493], [-7.979, 11.798, 15.588], [-3.398, 7.716, 15.507], [-0.769, 2.494, 15.515], [-5.896, 12.784, 15.65], [-6.709, 9.18, 17.113], [-0.263, 7.926, 17.013], [2.289, 2.788, 17.052], [-4.693, 10.316, 17.103], [-2.102, 5.208, 17.012], [-11.088, 11.613, 17.066], [-5.312, 5.829, 17.605], [1.083, 4.555, 17.582], [-7.901, 10.949, 17.657], [-3.477, 8.548, 17.588], [-0.923, 3.417, 17.57], [-6.072, 13.691, 17.67], [-6.576, 8.285, 19.155], [-0.105, 7.076, 19.077], [-9.148, 13.435, 19.108], [-4.846, 11.172, 19.166], [-2.188, 6.109, 19.064], [0.306, 0.931, 19.115], [-4.366, 7.202, 19.33], [-1.833, 2.074, 19.329], [-7.01, 12.297, 19.386]]}, "structure_relaxed_in_r2scan": {"lattice_angstrom": [[3.846, 3.846, 0.0], [-11.539, 11.539, 0.0], [2.708, -1.187, 36.387]], "species": ["V", "V", "V", "P", "P", "P", "P", "P", "P", "P", "P", "P", "P", "P", "P", "P", "P", "P", "P", "P", "P", "Si", "Si", "Si", "Si", "Si", "Si", "Si", "Si", "Si", "Si", "Si", "Si", "Si", "Si", "Si", "Si", "Si", "Si", "Si", "Si", "Si", "Si", "Si", "Si", "Si", "Si", "Si", "Si", "Si", "Si", "Si", "Si", "Si", "Si", "Si", "Si", "Si", "Si", "Si", "Si", "Si", "Si", "Si", "Si", "Si", "Si", "Si", "Si", "Si", "Si", "Si", "Si", "Si", "Si", "Si", "Si", "Si", "Si", "Si", "Si", "Si", "Si", "Si", "Si", "Si", "Si", "Si", "Si", "Si", "Si", "Si", "Si", "Si", "Si", "Si", "Si", "Si", "Si", "Si", "Si", "Si", "Si", "Si", "Si", "Si", "Si", "Si", "Si", "Si", "Si", "Si", "Si", "Si", "Si", "Si", "Si", "Si", "Si", "Si", "Si", "Si", "Si", "P", "P", "P", "P", "P", "P", "P", "P", "P", "P", "P", "P", "P", "P", "V", "P", "V", "V", "V", "V", "V", "P", "P", "P", "P", "P", "P", "P", "P", "P", "P", "P", "P", "P", "P", "P", "P", "P", "P", "P", "P", "P", "P", "P", "P", "V", "V", "V"], "cartesian_positions_angstrom": [[0.573, 4.499, -15.634], [-5.795, 5.91, -15.664], [-8.446, 10.91, -15.607], [-6.196, 9.967, -15.515], [-10.61, 11.968, -15.434], [-3.674, 4.798, -15.472], [-4.08, 10.81, -15.451], [2.697, 3.365, -15.38], [-1.586, 5.659, -15.421], [-2.782, 8.494, -13.836], [1.493, 5.756, -13.79], [-0.455, 3.168, -13.761], [-4.756, 7.483, -13.763], [-7.562, 12.22, -13.684], [-9.443, 9.6, -13.62], [0.208, 7.475, -13.531], [-6.083, 9.243, -13.476], [0.862, 1.398, -13.457], [-7.92, 8.041, -13.42], [-1.763, 6.594, -13.399], [-8.801, 14.05, -13.325], [-0.696, 3.81, -11.498], [-8.18, 11.633, -11.468], [-10.61, 11.699, -11.438], [-4.777, 7.515, -11.458], [-3.106, 3.864, -11.345], [-7.191, 7.581, -11.275], [0.019, 5.739, -10.279], [-7.586, 13.578, -10.258], [-3.958, 9.431, -10.246], [-7.684, 9.643, -10.206], [0.036, 1.971, -10.187], [-3.886, 5.738, -10.196], [1.995, 2.088, -8.871], [-1.914, 5.845, -8.871], [1.929, 5.674, -8.853], [-1.99, 9.465, -8.864], [-9.583, 9.616, -8.824], [-5.795, 9.656, -8.813], [-1.928, 3.842, -7.569], [-5.808, 7.643, -7.55], [-9.581, 11.609, -7.55], [-5.759, 11.556, -7.438], [-1.926, 7.661, -7.403], [1.944, 3.871, -7.388], [-7.677, 7.688, -6.115], [-7.701, 11.55, -6.123], [-3.813, 3.846, -6.123], [-3.892, 7.678, -6.13], [-11.484, 11.555, -6.119], [-0.031, 3.846, -6.128], [-7.693, 9.616, -4.76], [-7.693, 13.462, -4.76], [-3.846, 5.77, -4.76], [-3.846, 9.616, -4.76], [0.0, 1.923, -4.76], [0.0, 5.77, -4.76], [-5.77, 5.77, -3.4], [-5.77, 9.616, -3.4], [-1.923, 1.923, -3.4], [-1.923, 5.77, -3.4], [-9.616, 9.616, -3.4], [-9.616, 13.462, -3.4], [-5.77, 7.693, -2.04], [-5.77, 11.539, -2.04], [-1.923, 3.846, -2.04], [-1.923, 7.693, -2.04], [-9.616, 11.539, -2.04], [1.923, 3.846, -2.04], [-3.846, 3.846, -0.68], [-3.846, 7.693, -0.68], [-11.539, 11.539, -0.68], [0.0, 3.846, -0.68], [-7.693, 7.693, -0.68], [-7.693, 11.539, -0.68], [-3.846, 5.77, 0.68], [-3.846, 9.616, 0.68], [0.0, 1.923, 0.68], [0.0, 5.77, 0.68], [-7.693, 9.616, 0.68], [-7.693, 13.462, 0.68], [-1.923, 1.923, 2.04], [-1.923, 5.77, 2.04], [-9.616, 9.616, 2.04], [-9.616, 13.462, 2.04], [-5.77, 5.77, 2.04], [-5.77, 9.616, 2.04], [-1.923, 3.846, 3.4], [-1.923, 7.693, 3.4], [-9.616, 11.539, 3.4], [1.923, 3.846, 3.4], [-5.77, 7.693, 3.4], [-5.77, 11.539, 3.4], [-11.539, 11.539, 4.76], [0.0, 3.846, 4.76], [-7.693, 7.693, 4.76], [-7.693, 11.539, 4.76], [-3.846, 3.846, 4.76], [-3.846, 7.693, 4.76], [0.0, 1.928, 6.138], [0.056, 5.779, 6.087], [-7.706, 9.596, 6.19], [-7.775, 13.452, 6.088], [-3.806, 5.766, 6.128], [-3.858, 9.622, 6.102], [-5.779, 5.778, 7.423], [-5.91, 13.433, 7.448], [-1.816, 5.797, 7.449], [-1.909, 1.991, 7.501], [-9.646, 13.423, 7.539], [-5.715, 9.568, 7.558], [1.887, 3.885, 8.79], [-1.784, 7.735, 8.787], [-5.994, 11.522, 8.829], [-5.491, 7.598, 8.879], [-1.846, 3.932, 8.887], [-9.81, 11.441, 8.906], [-7.893, 10.85, 10.081], [-3.751, 4.532, 10.068], [-3.564, 6.998, 10.143], [0.083, 3.883, 10.243], [3.65, 3.899, 10.318], [-8.424, 8.537, 10.48], [-6.855, 6.985, 10.56], [0.24, 1.976, 11.54], [-8.926, 13.711, 11.712], [-0.567, 7.016, 11.752], [0.812, 5.304, 11.873], [-7.844, 11.734, 12.17], [-3.752, 7.972, 12.182], [-5.652, 12.296, 12.505], [-5.858, 7.449, 12.513], [-6.676, 9.212, 13.725], [-4.232, 4.283, 13.611], [-4.835, 10.437, 13.754], [2.332, 2.981, 13.742], [-10.992, 11.416, 13.896], [-2.638, 9.259, 13.845], [-2.094, 4.974, 13.836], [-8.893, 10.363, 13.941], [0.086, 4.028, 13.919], [-7.627, 7.826, 15.41], [-1.201, 6.513, 15.244], [1.403, 1.396, 15.305], [-5.479, 6.733, 15.585], [0.95, 5.431, 15.53], [-7.993, 11.804, 15.582], [-3.38, 7.709, 15.519], [-0.744, 2.504, 15.541], [-5.898, 12.792, 15.639], [-6.698, 9.181, 17.124], [-0.25, 7.925, 17.024], [2.298, 2.788, 17.065], [-4.696, 10.304, 17.107], [-2.096, 5.212, 17.029], [-11.084, 11.609, 17.076], [-5.312, 5.834, 17.612], [1.094, 4.558, 17.606], [-7.9, 10.955, 17.652], [-3.463, 8.538, 17.594], [-0.904, 3.424, 17.594], [-6.05, 13.681, 17.669], [-6.575, 8.275, 19.155], [-0.102, 7.07, 19.08], [-9.146, 13.429, 19.116], [-4.837, 11.174, 19.168], [-2.19, 6.13, 19.068], [0.314, 0.94, 19.118], [-4.344, 7.199, 19.348], [-1.824, 2.077, 19.339], [-7.003, 12.294, 19.382]]}}], "notes_on_the_results": {"notes": ["the search could add or remove atoms at the chemical potentials given, as if from a reservoir, and the interface energy includes what that gained; had the two crystals been their only source, with pure elements left over, the same cells would give 1.17 J/m², or less if those elements reacted in turn"]}, "run_times": ["structure search with the learned potential PET-MAD, 3 runs (111 to 171 atoms): 465 to 676 s each on 16 vCPUs (AMD EPYC, Intel Xeon).", "r²SCAN relaxation in our DFT code, 3 runs (111 to 171 atoms): 109 to 223 s each on 16 vCPUs (AMD EPYC, Intel Xeon).", "r²SCAN single point in our DFT code (125 atoms): 457 s on 16 vCPUs (AMD EPYC).", "r²SCAN single point in our DFT code, 2 runs (111 to 171 atoms): 54 to 115 s each on 16 vCPUs (AMD EPYC)."]}